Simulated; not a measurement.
{"formula": "ZnSnF6", "space_group": "R-3", "property": "point defect", "of": {"defect": "Sb on Sn's site"}, "method": {"name": "r²SCAN supercell at one k-point, searched from several starting structures in PBEsol, relaxed in VASP, given its energies by single points in our DFT code, corrected for its size, and set against HSE06's band edges", "program": "VASP 6.6.1 for the supercells' structures, with our DFT code for their energies, our DFT code for the band edges and the permittivity, and pydefect 0.10.1 for the correction", "known_error": "Twenty donors' levels were 0.15 eV from measured ones on average, but the seven deeper than 0.1 eV were 0.4 off and the worst 1.4; formation energies were 0.5 eV off for Schottky and Frenkel pairs, nearly all in halides, and a like calculation of neutral oxygen vacancies was 0.8 eV off. All those tests but the oxygen vacancies' had VASP's energies for the supercells, and not our DFT code's. The cells weren't relaxed again in our DFT code, which would usually change the energies only slightly. A capture's relaxation and emission peak are more sensitive to that."}, "notes": ["Charges from +1 to −1 were calculated, in a supercell of 64 atoms whose images lie 10.3 Å apart. There, at one mean-value k-point, away from Γ, VASP relaxed ten defect structures with PBEsol, and then, with r²SCAN, the best at each charge that the defect held. A relaxation stops, often at its first step in the second functional, once it is predicted to gain under 4 meV more in the first or 8 meV in the second, and that gain is counted. One that runs out of steps may have up to 50 meV left. The size correction (after Kumagai and Oba) uses a static permittivity of 5.7 to 6.4 by axis.", "The remaining notes are on the crystal's structure and ground state.", "The gap of a halide in r²SCAN is typically 25 to 35% too narrow, by our tests."], "caution": "Some of these results are doubtful; see the notes after them.", "structure": {"cell": {"a": 5.137, "c": 13.936}, "sites": [["Zn", "3a", 0, 0, 0], ["Sn", "3b", 0, 0, 0.5], ["F", "18f", 0.0037, 0.373, 0.2488]], "relaxed_in": "r²SCAN", "starting_structure": "a calculated one from the Materials Project"}, "values": {"host_band_gap_eV": 6.36, "stable_charges": [1, -1], "further_charges_may_be_stable": true, "transition_levels": [{"charges": "+1/-1", "above_valence_band_eV": 5.05, "below_conduction_band_eV": 1.3}], "formation_energy_with_fermi_level_at_valence_band_top_eV": {"+1": -4.01, "0": 1.05, "-1": 6.09}, "formation_energy_with_fermi_level_in_mid_gap_eV": -0.83, "growth_for_these_energies": {"favours_the_defect": "most", "chemical_potentials_from_elements_at_0_K_eV": {"Sb": -2.72, "Sn": -4.04}, "in_equilibrium_with": ["solid ZnF₂ from the Materials Project", "solid Sb₂F₇ from the Materials Project", "solid ZnSb₂F₁₂ (structure by analogy)"]}, "capture_of_a_carrier": {"charge_before": -1, "captures": "hole", "zero_phonon_line_eV": 5.04, "relaxation_energy_eV": null, "mean_phonon_energy_meV": null, "huang_rhys_factor": null, "classical_barrier_to_nonradiative_capture_eV": null, "emission_peak_if_radiative_eV": null, "emission_width_at_300_K_eV": null}}, "ground_state": {"method": "r²SCAN", "program": "our DFT code", "energy_above_hull_meV_per_atom": 0, "magnetic_order": "none"}, "notes_on_the_results": {"notes": ["Aligned by the mean electrostatic potential, HSE06's valence-band top lies 1.34 eV below r²SCAN's, and its conduction-band bottom 0.41 eV above r²SCAN's, whose gap is 4.61 eV with the supercell's settings. These values leave out spin–orbit coupling, which hardly changes the ground state's gap. Unless it is said below, a deep level stays put while those edges move, so its depth changes by that edge's shift.", "The formation energies and levels are from single points in our DFT code with r²SCAN, at the same k-point, on the structures that VASP relaxed: the perfect cell's and the defect's at charges of +1, 0 and −1. The elements' energies are our DFT code's too, as the chemical potentials are. The structures, the spins, the orbitals that decide which states count and the relaxation that follows a capture are VASP's. So are r²SCAN's own gap and band edges above, and the energy by which the perfect crystal traps a carrier, which therefore compares only roughly with the energies here.", "The level (+1/−1) takes more than one electron at once, but there the charge 0 lies 0.01 eV higher, so near that a negative U isn't shown.", "At a charge of +1, it has 6 F at 1.89 Å, where Sn had 6 F at 1.97 Å. At a charge of −1, it has 6 F at 2.16 Å, where Sn had 6 F at 1.97 Å.", "At a charge of −1 the defect can capture a hole from the valence-band top, which frees 5.04 eV. The energy that the atoms then give to phonons is too sensitive to the small forces that were left on the initial structure, so it isn't given, and nor is what follows from it. Any error in HSE06's gap passes into these energies. This capture is at the level (0/−1), 5.04 eV above the valence-band top and 1.32 eV below the conduction-band bottom. That isn't among the levels above, since the state at a charge of 0 misses being stable by 0.01 eV where it comes nearest. In that state, with one unpaired electron and 36% of the atoms' spin on one Sb, it has 6 F at 2.03 Å, where Sn had 6 F at 1.97 Å. The hole is taken from its band's edge, though by this method it first traps itself in this crystal, by 1.14 eV, which would lower the zero-phonon line by as much.", "F₂ is taken as no richer than at 1000 K and 1 bar, and all else is at 0 K. With the Fermi level less than 4.01 eV above the valence-band top, or less than 0.26 eV below the conduction-band bottom, its energy is below zero, so it would form until it had pushed the Fermi level back.", "Only the nearest neighbours are listed, so longer bonds may be left out. HSE06 often makes so wide a gap too narrow, by a few tenths of an eV or, in the widest, by over 2 eV, so levels may lie further from one edge or both than is given, and one just inside the true gap may be missed. The edges' error also passes into the formation energies of charged states, and of those with a shallow or localised carrier."]}, "run_times": {"this_property": ["Our DFT code, r²SCAN single point, 5 runs: from 6 s (8 atoms, 98 k-points) to 83 s (64 atoms, 1 k-point, spin-polarised) on 4 vCPUs, summing to 3.3 min.", "Our DFT code, HSE06 single point (8 atoms, 4×4×4 k-mesh): 11 s on 16 vCPUs (AMD EPYC).", "Our DFT code, r²SCAN single point with band energies (8 atoms, 6×6×6 k-mesh, bands at 4 k-points): 7 s on 4 vCPUs (AMD EPYC).", "Our DFT code, r²SCAN DFPT Γ-point phonons, permittivity and Born charges with their ground state (8 atoms, 98 k-points, further k-points of its own for the field's response): 11 s on 16 vCPUs (AMD EPYC).", "pydefect, finite-size charge corrections, 12 runs: 2 to 4 s each on 4 vCPUs, summing to 26 s.", "Its runs, timed or not, include those on the perfect crystal, and any on an element, but not those behind its hull of competing phases."]}}